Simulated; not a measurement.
{"formula": "La3CO2", "space_group": "Immm", "property": "optical response and colour of a metal", "method": {"name": "r²SCAN", "program": "dft", "known_error": "In our tests on 21 metals, its reflectance near 633 nm missed the measured one by 4 percentage points in the median, but by 19 to 28 in copper, TiN and AuAl₂, and in an earlier test by 38 in VN."}, "notes": ["The spectrum is that of independent particles, without local fields or spin–orbit coupling. The free electrons' damping isn't calculated, but taken as 0.1 eV. The transitions between bands are smeared by 0.1 eV, and their lifetimes, which would smooth peaks and dips, are left out.", "A reflectance is a flat surface's at normal incidence, and the colour is that of its mirror reflection in daylight. They and ε are means over polarisations. The film is free-standing and has that mean ε, and the sunlight is AM1.5G. The sphere is far smaller than the wavelength, and a value for a range is a mean over photon energy. The dip is the lowest clear local minimum from 390 to 750 nm, and its place is only rough.", "r²SCAN misplaces the f levels of La, so the transitions from or to them are unreliable.", "The lowest plasmon is taken as the first energy at which ε₁ rises through zero with an ε₂ under 2, or under 5 if that zero is sharp. The strongest peak of energy loss can lie far higher. Over 8 eV ε₁ often grazes zero, so the plasmon can be many eV wide, and another zero could have counted. Its energy hasn't been tested against measurement."], "structure": {"cell": {"a": 3.755, "b": 5.273, "c": 11.154}, "sites": [["La", "2a", 0, 0, 0], ["La", "4i", 0, 0, 0.3343], ["C", "2d", 0.5, 0, 0.5], ["O", "4j", 0.5, 0, 0.1612]], "relaxed_in": "r²SCAN", "starting_structure": "a calculated one from the Alexandria database"}, "values": {"unscreened_plasma_energy_of_free_electrons_eV": 4.05, "least_unscreened_plasma_energy_over_polarisations_eV": 3.92, "polarisation_of_plasmon_and_onset": "none, as they are those of the mean ε", "lowest_plasmon_eV": 11.97, "interband_onset_eV": null, "reflectance_percent": {"450 nm": 17, "550 nm": 22, "633 nm": 24, "650 nm": 26}, "permittivity_at_633_nm": {"ε1": 0.96, "ε2": 4.5}, "dip_in_reflectance": {"wavelength_nm": 400, "reflectance_percent": 16}, "interband_ε2": {"0.5 eV": 4.4, "0.75 eV": 5.7, "1 eV": 5.3, "1.25 eV": 4.9, "1.5 eV": 5.4, "2 eV": 4.2, "3 eV": 2.8, "5 eV": 3.9}, "colour_CIELAB": {"L*": 54, "a*": 1, "b*": 9, "C*": 9}, "sunlight_absorbed_by_an_opaque_piece_percent": 61, "daylight_through_a_10_nm_film_percent": 66, "width_of_hyperbolic_range_eV": 0.0, "absorption_of_a_small_sphere_in_water_um2_per_um3": {"400 to 700 nm": 20, "700 to 1350 nm": 20}, "mean_interband_ε2_from_800_to_2500_nm": 5.1}, "ground_state": {"method": "r²SCAN", "program": "dft", "energy_above_hull_meV_per_atom": 0, "magnetic_order": "none"}, "notes_on_the_results": {"notes": ["The free electrons' plasma energy is 4.05 eV (4.1 along a, 4.1 along b and 3.9 along c). The mean ε₁ first rises through zero at 1.68 eV, but with an ε₂ of 5.7 that is too damped to count as a plasmon. The lowest zero that is sharp, or has little loss, is the plasmon at 11.97 eV.", "Up to 8 eV, the mean ε₂ of the transitions between bands has local peaks of 6.2 at 0.8 eV and 4.8 at 4.4 eV. It is already over 1 at 0.3 eV, the lowest energy that is looked at, so no onset is given. A clear window, in which it stays under 1 just above the plasmon, is looked for only where the plasmon lies under 5 eV.", "At 633 nm, by axis, ε is 0.81 + 3.2i along a, 0.34 + 6.7i along b and 1.7 + 3.5i along c. Depending on the polarisation, it reflects 20% along a, 34% along b and 19% along c, a contrast of 16 points by the unrounded values.", "Between 0.5 and 5 eV, a small sphere of it in water absorbs with its most prominent peak at 1.32 eV, where its cross-section for each volume is 27 μm² per μm³ and ε is −2.8 + 3.4i for the polarisation that absorbs most. The sphere's plasmon needs ε₁ near −3.5 and a small ε₂.", "From 1.26 eV to 1.78 eV, ε₁ is negative for one polarisation and positive for another. But to count as hyperbolic it has to be larger in size than ε₂ in both, and no such range is 0.05 eV wide. Within that stretch it comes nearest at 1.42 eV, where ε is −1.3 + 3.7i along a, 0.62 + 8.8i along b and −2.4 + 4.9i along c."]}, "run_times": {"this_property": ["r²SCAN single point with independent-particle optics (6 atoms, 540 k-points, 69 empty bands, k·p interpolation between the k-points): 26 min on 4 vCPUs (AMD EPYC)."]}}